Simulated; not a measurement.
{"formula": "Mn2OF3", "space_group": "Imma", "property": "effective masses", "method": {"name": "r²SCAN+U without spin–orbit coupling or phonons, as the bare bands' conductivity masses, averaged over each edge's carriers at 300 K", "program": "The DFT code and BoltzTraP2 26.3.1", "known_error": "We have no test on magnets, whose masses depend strongly on the functional and the U."}, "notes": ["A carrier's mass is the harmonic mean over directions.", "The distance to the next band is the least at one k-point, among the states within 0.1 eV of the edge.", "A density-of-states mass is that of one band with both spins which would hold as many carriers.", "The moments are held in their order, which a real crystal may have lost at 300 K. Another order, even of nearly the same energy, can halve or double a heavy mass.", "These masses can depend strongly on the U, and with the same U two codes differed by a quarter in one of our tests. Real carriers in such a crystal may hop as small polarons, which are left out.", "Coordinates of k are in the reciprocal axes of the conventional cell.", "The remaining notes are on the crystal's structure and ground state.", "In our tests on five chlorides and bromides, the gap in r²SCAN with a U was up to 1.5 eV too narrow. We have tested no fluoride, whose gap may be several eV too narrow.", "r²SCAN+U can choose the wrong magnetic order, or give one to a crystal that really has none."], "caution": "Some of these results are doubtful; see the notes after them.", "values": {"electron_mass_mₑ": 0.79, "electron_masses_by_direction_mₑ": {"along a": 0.51, "along b": 0.86, "along c": 1.5}, "electron_density_of_states_mass_mₑ": 0.98, "effective_density_of_conduction_states_at_300_K_per_cm3": 2.4e+19, "conduction_bottom_at": "zone-boundary point k = (0.5, 0, 0.5)", "distance_to_the_next_conduction_band_of_its_spin_eV": 0.62, "distance_to_the_conduction_bottom_of_the_other_spin_eV": 2.59, "hole_mass_mₑ": 2.2, "hole_masses_by_direction_mₑ": {"along c": 1.1, "along b": 4.1, "along a": 4.7}, "hole_density_of_states_mass_mₑ": 4.0, "effective_density_of_valence_states_at_300_K_per_cm3": 2e+20, "valence_top_at": "zone-boundary point k = (0.5, 0, 0.5)", "distance_to_the_next_valence_band_of_its_spin_eV": 0.31, "distance_to_the_valence_top_of_the_other_spin_eV": 1.93}, "structure": {"cell": {"a": 6.246, "b": 6.862, "c": 6.685}, "sites": [["Mn", "4c", 0.25, 0.25, 0.25], ["Mn", "4e", 0, 0.25, 0.7109], ["O", "4e", 0, 0.25, 0.4123], ["F", "4e", 0, 0.25, 0.0284], ["F", "8g", 0.25, 0.5436, 0.25]], "relaxed_in": "r²SCAN+U (U = 1.7 eV on Mn)", "starting_structure": "a calculated one from the Materials Project"}, "ground_state": {"method": "r²SCAN+U", "program": "dft", "energy_above_hull_meV_per_atom": 31, "magnetic_order": "ferromagnetic"}, "notes_on_the_results": {"notes": ["The gap of these bands, 0.34 eV, is well under HSE06's, 1.37, but HSE06 can overstate the gaps of such compounds, so either may be the nearer.", "The real crystal may be a metal, without these band edges."]}, "run_times": {"this_property": ["r²SCAN+U single point with band energies, 5 runs (12 atoms, 256 k-points, spin-polarised): from 12 s (bands at 64 k-points) to 25 s (bands at 320 k-points) on 16 vCPUs (AMD EPYC), summing to 98 s.", "r²SCAN+U single point with band energies, 2 runs (12 atoms, 256 k-points, spin-polarised): 16 s (bands at 7 k-points) and 18 s (bands at 1 k-point) on 4 vCPUs (AMD EPYC).", "BoltzTraP2, band interpolation and Boltzmann transport (12 atoms, 4 bands, 577 irreducible k-points): 24 s on 4 vCPUs (Intel Xeon).", "Together these used 30 vCPU-minutes."]}}